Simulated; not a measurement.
{"formula": "Ca3Ni2O6", "space_group": "I4/mmm", "property": "magnetic moments under pressure", "method": {"name": "r²SCAN+U (U = 2.4 eV on Ni), from cells of slightly less and more volume with the shape and atoms relaxed, at 0 K", "program": "dft", "known_error": "In our tests of r²SCAN on three strongly magnetic metals, the net moment's fall with pressure was within 12% of the measured one in two of them, but three times too small in YFe₂, and in 29 crystals whose d ln m/d ln V was 1 or more, another meta-GGA found no magnetic order in half, and typically differed by a factor of two in the rest."}, "notes": ["The remaining notes are on the crystal's structure and ground state.", "r²SCAN+U can choose the wrong magnetic order, or give one to a crystal that really has none."], "caution": "The crystal's structure or ground state is in some doubt; see the notes after the results.", "values": {"log_moment_slope_with_log_volume": 1.27, "hydrostatic_bulk_modulus_GPa": 131}, "structure": {"cell": {"a": 3.702, "c": 18.864}, "sites": [["Ca", "2a", 0, 0, 0], ["Ca", "4e", 0, 0, 0.1817], ["Ni", "4e", 0, 0, 0.4014], ["O", "4e", 0, 0, 0.3008], ["O", "8g", 0, 0.5, 0.0826]], "relaxed_in": "r²SCAN+U (U = 2.4 eV on Ni)", "starting_structure": "a guess, made by putting other elements into a known structure and scaling its cell"}, "ground_state": {"method": "r²SCAN+U", "program": "dft", "energy_above_hull_meV_per_atom": 98, "magnetic_order": "antiferromagnetic"}, "notes_on_the_results": {"notes": ["With 2% less and more volume (steps of 0.02 in ln V), and the shape and atoms relaxed, in the same magnetic order, the pressure changes by +2.73 and −2.49 GPa, which is a bulk modulus of 131 GPa. Each 1% of volume changes a by 0.31% and c by 0.37%.", "The integral of the spin density's size, which is 0.26 μB per atom, changes by −2.45% when squeezed and by +2.64% when stretched, so d ln m/d ln V is 1.27.", "The remaining notes are on the crystal's structure and ground state.", "The crystal lies 98 meV per atom above another structure of this formula, one built by analogy in space group R-3c.", "The Ni ions lie on a symmetry axis and, by a rough count from the net moment, may have their d level partly filled, and no run started from a Jahn–Teller distortion that alternates from ion to ion. So r²SCAN+U could have missed a gap that needs such a distortion, or an order of the orbitals or charges.", "The crystal comes out as a metal with its U, which suits insulators: a U favours moments, and an order of charges or orbitals that would open a gap can be missed."]}, "run_times": {"this_property": ["r²SCAN+U relaxation in a fixed cell, 5 runs (22 atoms, 507 k-points, spin-polarised): from 26 s (2 steps) to 62 s (4 steps) on 16 vCPUs (AMD EPYC), summing to 3.5 min."]}}